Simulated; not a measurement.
{"formula": "Sc8NiGa3", "space_group": "P6_3mc", "property": "relaxed structure and formation energy", "method": {"name": "r²SCAN", "program": "dft", "known_error": "On alloys and other crystals with few anions or none in our tests, it missed measured formation enthalpies by 0.05 eV per atom and volumes by 1.5% on average. Its competing phases and elements may have used any of our builds. Put on one zero, their energies agreed within 0.13 meV per atom in nine of ten, but about one magnetic run in fifty ended in another state."}, "notes": ["A learned potential took the relaxation's first steps, and DFT finished it. No distortion of lower symmetry was looked for, except any that an order of spins or orbitals brings, so the crystal may be unstable against one.", "The hull is built from a list of measured and predicted phases of these elements, in the same method. Most of those were relaxed by a learned potential and then loosely by DFT, which in a few left the potential's cell as it was.", "In our tests the cohesive energies of 22 transition metals missed by 0.4 eV per atom on average, and a compound carries its elements' errors in proportion.", "The states at the Fermi level are averaged over about 0.1 eV.", "A label such as Sc1 counts that element's sites, in the structure's order.", "The formation energy is relative to hcp Sc (ferromagnetic in r²SCAN, unlike the real metal; the moments lower that metal by about 40 meV per Sc atom), ferromagnetic fcc Ni and α-Ga.", "Our list of phases has no other structure of this formula, so none was compared."], "caution": "Some of these results are doubtful; see the notes after them.", "values": {"formation_energy_eV_per_atom": -0.525, "energy_above_hull_meV_per_atom": 0, "cohesive_energy_eV_per_atom": 4.31, "band_gap_eV": 0.0, "states_at_fermi_level_per_eV_per_atom": 0.47, "unenhanced_sommerfeld_coefficient_mJ_per_K2_per_mol_of_atoms": 1.1, "density_g_per_cm3": 4.33, "volume_Å3_per_atom": 20.05, "magnetic_order": "antiferromagnetic", "kind_of_order_is_decided_in_this_method": true, "net_moment_μB_per_formula_unit": 0.0, "dimensions_of_bonding": 3, "is_polar": true, "nearest_neighbours_Å": {"Sc–Ni": 2.48, "Sc–Ga": 2.76}, "neighbours": {"Sc1": "6 Ga (3 at 3.07 and 3 at 3.14 Å) and 8 Sc (2 at 3.14, 3 at 3.16 and 3 at 3.28 Å)", "Sc2": "1 Ni at 2.48 Å, 3 Ga at 2.87 Å and 9 Sc (3 at 3.22, 3 at 3.30 and 3 at 3.39 Å)", "Sc3": "1 Ni at 2.65 Å, 4 Ga (2 at 2.76, 1 at 2.95 and 1 at 3.33 Å) and 7 Sc at 3.05 to 3.39 Å [distorted anticuboctahedron]", "Sc4": "1 Ni at 2.68 Å, 4 Ga (2 at 2.95 and 2 at 3.41 Å) and 8 Sc at 3.05 to 3.30 Å", "Ni": "7 Sc (1 at 2.48, 3 at 2.65 and 3 at 2.68 Å)", "Ga": "11 Sc at 2.76 to 3.41 Å"}, "lowest_mixture_of_other_formulas": [{"formula": "Sc2Ga", "space_group": "P6_3/mmc", "share_of_atoms": 0.625, "formation_energy_eV_per_atom": -0.543, "structure_is_by_analogy": true}, {"formula": "Sc6Ni2Ga", "space_group": "Immm", "share_of_atoms": 0.375, "formation_energy_eV_per_atom": -0.417, "structure_is_by_analogy": true}], "energy_above_that_mixture_meV_per_atom": -29}, "structure": {"cell": {"a": 9.415, "c": 6.27}, "sites": [["Sc", "2a", 0, 0, 0], ["Sc", "2b", "1/3", "2/3", 0.1114], ["Sc", "6c", 0.1724, 0.8276, 0.7695], ["Sc", "6c", 0.4706, 0.5294, 0.4802], ["Ni", "2b", "1/3", "2/3", 0.7161], ["Ga", "6c", 0.1645, 0.8355, 0.2395]], "relaxed_in": "r²SCAN", "before_relaxation": {"source": "a guess, made by putting other elements into another crystal's structure, and relaxing or resizing it with learned potentials", "space_group": "P6_3mc", "cell": {"a": 9.447, "c": 6.288}, "sites": [["Sc", "2a", 0, 0, 0], ["Sc", "2b", "1/3", "2/3", 0.1108], ["Sc", "6c", 0.172, 0.828, 0.7714], ["Sc", "6c", 0.47, 0.53, 0.4817], ["Ni", "2b", "1/3", "2/3", 0.7173], ["Ga", "6c", 0.1652, 0.8348, 0.2398]]}}, "notes_on_the_results": {"notes": ["The relaxed crystal is itself among the listed phases, one built by analogy with a form of Er₈CoGa₃.", "DFT often gives a metal weak moments that the real one lacks, so this one's may not be real."]}, "run_times": {"relaxation_and_ground_state": ["The learned potential PET-OMat, first guess at the structure, which DFT may not use (24 atoms): 7 s on 4 vCPUs (Intel Xeon).", "r²SCAN single point (24 atoms, 36 k-points, spin-polarised): 2.4 min on 4 vCPUs (Intel Xeon).", "r²SCAN single point, 14 runs: from 16 s (24 atoms, 175 k-points, light settings) to 11 min (48 atoms, 144 k-points, spin-polarised, light settings) on 16 vCPUs, summing to 44 min.", "r²SCAN relaxation (24 atoms, 96 k-points, spin-polarised, 5 steps): 68 s on 16 vCPUs (Intel Xeon).", "r²SCAN single point with band energies (48 atoms, 144 k-points, bands at 78 k-points, spin-polarised): 10 min on 16 vCPUs (Intel Xeon).", "Together these used 15 vCPU-hours."]}}